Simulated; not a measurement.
{"material": "amorphous Si₈₅H₈C₇ at 2.114 g/cm³", "nominal_atomic_percent": {"C": 7.0, "H": 8.0, "Si": 85.0}, "how_its_cells_were_made": "Learned potentials (NEPs) cooled 6 melts of about 105 atoms (starting temperature 2400 to 2500 K) at 5.3 to 89 K/ps, at the stated density. Of several coolings of each, the amorphous one of lowest energy was annealed by the learned potential PET-MAD. The amorphous ones were 5 from NEP89 and 1 from the NEP fitted to PBEsol. VASP, in r²SCAN+rVV10 without spin, then relaxed each glass's atoms at 0 K. Springs hindered gas molecules from forming while it was hot. The density is an input. So fast a quench leaves far more dangling bonds than a real film has, and the composition may really crystallise or unmix.", "cell": "Number 3 of 6. One cell's values scatter about the glass's.", "atoms_in_the_cell": {"C": 7, "H": 8, "Si": 88}, "structure": {"method": "A learned potential's quench, last relaxed in r²SCAN+rVV10 by our DFT code.", "cubic_cell_side_angstrom": 12.628, "positions_angstrom": {"C": [[3.39, 8.18, 9.31], [1.13, 11.74, 11.06], [8.91, 0.7, 0.7], [8.62, 2.12, 1.31], [2.41, 11.05, 10.64], [0.39, 9.14, 9.93], [2.08, 8.17, 12.18]], "H": [[12.4, 8.67, 10.72], [8.3, 0.59, 12.42], [7.78, 2.56, 0.76], [1.59, 8.89, 0.23], [3.09, 8.05, 12.6], [2.73, 10.81, 2.16], [0.7, 11.34, 12.0], [0.38, 10.34, 1.93]], "Si": [[1.62, 8.75, 4.52], [1.54, 0.43, 6.33], [1.47, 9.43, 6.82], [9.26, 8.44, 9.42], [8.46, 10.49, 10.27], [7.22, 11.68, 8.59], [0.19, 11.38, 7.36], [12.61, 9.26, 2.88], [4.91, 1.89, 5.95], [5.78, 7.81, 12.25], [10.74, 8.46, 7.46], [10.02, 7.18, 0.85], [9.02, 1.42, 6.57], [11.18, 1.53, 10.67], [3.89, 9.17, 4.12], [12.17, 5.85, 3.93], [10.01, 4.26, 8.4], [6.3, 4.6, 7.03], [2.63, 4.44, 12.4], [4.86, 11.29, 8.24], [4.37, 2.73, 2.32], [3.19, 5.98, 6.37], [10.04, 6.9, 11.11], [10.71, 0.3, 0.19], [3.81, 3.46, 10.41], [12.24, 7.09, 1.84], [1.57, 2.29, 0.42], [10.74, 9.68, 4.25], [5.98, 2.61, 3.94], [8.56, 5.44, 1.52], [8.7, 10.33, 3.18], [1.44, 2.52, 7.49], [6.84, 2.33, 7.15], [4.8, 8.16, 2.16], [3.92, 12.44, 6.37], [6.97, 8.38, 6.26], [1.67, 0.69, 3.97], [8.28, 5.67, 7.51], [2.2, 9.16, 10.54], [0.61, 2.37, 2.65], [6.51, 5.61, 0.22], [4.76, 11.3, 4.47], [10.45, 11.67, 10.88], [7.09, 10.51, 5.02], [3.7, 9.25, 7.74], [3.13, 3.53, 6.1], [1.16, 6.5, 12.55], [3.53, 1.04, 1.0], [8.6, 6.81, 5.52], [10.89, 3.68, 11.79], [4.65, 7.89, 5.98], [5.97, 11.32, 0.91], [12.53, 10.98, 9.78], [1.88, 6.38, 4.42], [0.45, 5.71, 8.98], [10.78, 7.5, 5.24], [3.28, 12.09, 2.71], [4.46, 4.77, 1.23], [5.07, 0.31, 12.03], [12.11, 5.73, 11.11], [7.92, 12.26, 1.98], [6.91, 4.4, 10.88], [0.21, 8.1, 8.38], [9.8, 2.23, 4.54], [9.23, 4.78, 10.57], [5.87, 2.27, 10.97], [2.48, 6.69, 8.52], [8.02, 1.71, 3.12], [7.02, 8.08, 2.73], [2.58, 2.93, 3.85], [7.64, 5.99, 3.62], [11.3, 3.6, 3.31], [5.77, 4.91, 4.55], [3.72, 12.22, 10.09], [0.88, 1.04, 11.06], [5.22, 5.03, 9.24], [12.27, 4.28, 7.28], [9.54, 1.97, 8.83], [8.54, 11.71, 6.57], [10.72, 10.63, 6.46], [7.24, 7.65, 8.55], [7.18, 9.79, 12.21], [7.23, 1.37, 9.23], [8.56, 8.94, 1.27], [2.51, 1.72, 9.5], [4.04, 6.06, 3.14], [9.91, 3.53, 1.34], [5.08, 7.36, 9.89]]}}, "density": {"method": "It's an input.", "g_per_cm3": 2.11}, "pressure": {"method": "The static pressure at that density, in r²SCAN+rVV10 by our DFT code.", "known_error": "It was within 1.5 GPa of VASP's in 19 films. It depends on the quench, and isn't a prediction of a deposited film's stress.", "gpa": -3.8}, "thermal_conductivity": {"method": "Calculated by the harmonic theory of Allen and Feldman, in r²SCAN+rVV10 without spin, by our plane-wave PAW DFT code. That relaxed the cell's atoms again at its volume, to 0.003 eV/Å, and found its force constants by perturbation theory, at 500 eV and the k-point (¼, ¼, ¼). They were interpolated to 4×4×4 wavevectors. The long-ranged forces of the Born charges are left out in this cell, where the filled and empty levels at that k-point, which may be a defect's, lie within 0.5 eV, and the levels there are smeared by 0.05 eV. A mode's diffusivity sums its couplings to the others by the heat flux, and we gave that sum's delta function a Gaussian's standard deviation of 1.1 meV, which is four spacings of the lower half of the modes. The modes have Bose–Einstein statistics, and the structure is frozen at every temperature. Anharmonicity, the long free paths of sound waves, any electrons' heat and a film's interfaces are left out.", "known_error": "It failed its check, and can read far too low. For 17 films of silicon nitride, silicon and carbon at room temperature, it gave a median 0.7 of the measured value, and 0.4 to 1.0 for eight in ten. It told them apart no better than one constant does. Hydrogenated silicon came out at a third of the measured value, and a bulk diamond-like carbon at under a tenth. Three carbon films read 0.8 to 1.5 at room temperature, and 0.4 to 0.9 at 100 K.", "cautions": ["Some of these results are doubtful; see the notes after them."], "at_300_k_w_per_m_k": 0.639, "along_x_y_and_z_at_300_k_w_per_m_k": [0.652, 0.626, 0.639], "by_temperature_w_per_m_k": {"100 K": 0.395, "150 K": 0.513, "200 K": 0.578, "250 K": 0.616, "300 K": 0.639, "400 K": 0.664, "500 K": 0.677, "600 K": 0.684}, "notes_on_the_results": {"cautions": ["In this cell, halving or doubling the Gaussian changes the value at 100 K by 14%."]}}, "run_times": ["r²SCAN+rVV10 relaxation, perturbation theory and Allen–Feldman sums in our DFT code (103 atoms): 1,677 s on 16 vCPUs (AMD EPYC)."]}